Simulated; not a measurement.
{"formula": "Mn5Ga2B2", "space_group": "Cmce", "property": "relaxed structure and formation energy", "method": {"name": "r²SCAN", "program": "dft", "known_error": "On magnetic metals in our tests, it missed measured formation enthalpies by 0.08 eV per atom and volumes by 2% on average. Its competing phases and elements may have used any of our builds. Put on one zero, their energies agreed within 0.13 meV per atom in nine of ten, but about one magnetic run in fifty ended in another state."}, "notes": ["A learned potential took the relaxation's first steps, and DFT finished it. No distortion of lower symmetry was looked for, except any that an order of spins or orbitals brings, so the crystal may be unstable against one.", "The hull is built from a list of measured and predicted phases of these elements, in the same method. Most of those were relaxed by a learned potential and then loosely by DFT, which in a few left the potential's cell as it was.", "In our tests the cohesive energies of 22 transition metals missed by 0.4 eV per atom on average, and a compound carries its elements' errors in proportion.", "The states at the Fermi level are averaged over about 0.1 eV.", "A label such as Mn1 counts that element's sites, in the structure's order.", "Our list of phases has no other structure of this formula, so none was compared.", "r²SCAN can give a metal moments that are too large, or that the real one lacks, and can choose the wrong order."], "values": {"formation_energy_eV_per_atom": -0.234, "energy_above_hull_meV_per_atom": 91, "cohesive_energy_eV_per_atom": 4.03, "band_gap_eV": 0.0, "states_at_fermi_level_per_eV_per_atom": 0.32, "unenhanced_sommerfeld_coefficient_mJ_per_K2_per_mol_of_atoms": 0.76, "density_g_per_cm3": 7.0, "volume_Å3_per_atom": 11.49, "magnetic_order": "antiferromagnetic", "kind_of_order_is_decided_in_this_method": true, "net_moment_μB_per_formula_unit": 0.0, "dimensions_of_bonding": 3, "is_polar": false, "nearest_neighbours_Å": {"B–B": 1.81, "Mn–B": 2.17, "Mn–Ga": 2.58}, "neighbours": {"Mn1": "4 B (2 at 2.21 and 2 at 2.24 Å) and 8 Mn (4 at 2.48 and 4 at 2.52 Å)", "Mn2": "3 B (1 at 2.17, 1 at 2.19 and 1 at 2.21 Å), 8 Mn at 2.48 to 2.89 Å and 3 Ga (1 at 2.58, 1 at 2.63 and 1 at 2.66 Å)", "Ga": "6 Mn (2 at 2.58, 2 at 2.63 and 2 at 2.66 Å) and 4 Ga (2 at 2.80 and 2 at 2.82 Å)", "B": "1 B at 1.81 Å and 8 Mn at 2.17 to 2.24 Å"}, "lowest_mixture_of_other_formulas": [{"formula": "MnB", "space_group": "Pnma", "share_of_atoms": 0.444, "formation_energy_eV_per_atom": -0.468, "structure_is_from": "the Materials Project"}, {"formula": "MnGa", "space_group": "P4/mmm", "share_of_atoms": 0.333, "formation_energy_eV_per_atom": -0.236, "structure_is_from": "the Materials Project"}, {"formula": "Mn3Ga", "space_group": "I4/mmm", "share_of_atoms": 0.222, "formation_energy_eV_per_atom": -0.172, "structure_is_from": "the Materials Project"}], "energy_above_that_mixture_meV_per_atom": 91}, "structure": {"cell": {"a": 13.478, "b": 5.558, "c": 5.52}, "sites": [["Mn", "4a", 0, 0, 0], ["Mn", "16g", 0.1073, 0.1759, 0.3193], ["Ga", "8d", 0.2321, 0, 0], ["B", "8f", 0, 0.1141, 0.6164]], "relaxed_in": "r²SCAN", "before_relaxation": {"source": "a calculated one from the Alexandria database", "space_group": "Cmce", "cell": {"a": 12.976, "b": 5.521, "c": 5.475}, "sites": [["Mn", "4a", 0, 0, 0], ["Mn", "16g", 0.106, 0.1742, 0.3222], ["Ga", "8d", 0.2296, 0, 0], ["B", "8f", 0, 0.1169, 0.6151]]}}, "notes_on_the_results": {"notes": ["The formation energy is relative to antiferromagnetic δ-Mn (lower in r²SCAN than its usual form), α-Ga and α-rhombohedral B."]}, "run_times": {"relaxation_and_ground_state": ["The learned potential PET-OMat, first guess at the structure, which DFT may not use (18 atoms): 8 s on 4 vCPUs (Intel Xeon).", "r²SCAN single point, 17 runs: from 14 s (18 atoms, 75 k-points, spin-polarised) to 3.3 min (18 atoms, 480 k-points, spin-polarised) on 4 vCPUs, summing to 18 min.", "r²SCAN single point, 8 runs (spin-polarised): from 7 s to 47 s (both of those: 18 atoms, 200 k-points, light settings) on 16 vCPUs, summing to 3.0 min.", "r²SCAN relaxation, 2 runs (spin-polarised): 22 s (18 atoms, 200 k-points, 7 steps) and 95 s (36 atoms, 100 k-points, 6 steps) on 16 vCPUs.", "r²SCAN relaxation, 3 runs (18 atoms, 200 k-points, spin-polarised): from 39 s (2 steps) to 2.5 min (7 steps) on 4 vCPUs, summing to 4.3 min.", "r²SCAN single point, with its SCF unconverged (36 atoms, 100 k-points, spin-polarised, light settings): 4.5 min on 4 vCPUs (AMD EPYC 9R05).", "r²SCAN single point, 2 runs (36 atoms, 100 k-points, spin-polarised, light settings): 4.3 to 10 min each on 16 vCPUs (AMD EPYC).", "r²SCAN single point with band energies (36 atoms, 240 k-points, bands at 130 k-points, spin-polarised): 3.8 min on 16 vCPUs (Intel Xeon).", "Together these used 8.0 vCPU-hours."]}}